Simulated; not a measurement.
{"formula": "Cs2NaRuOF5", "space_group": "I4mm", "property": "refractive index and optical absorption", "method": {"name": "r²SCAN by independent particles, moved to HSE06's gap, without excitons, local fields, phonons or spin–orbit coupling", "program": "dft", "known_error": "We have no test on magnets, and in our tests on 54 other crystals with direct gaps over 1.2 eV, it missed the refractive index measured below the gap by 3% on average."}, "notes": ["The onsets share the error of HSE06's gap. In our one test on a magnet of a 4d or 5d metal HSE06's gap was about 2 eV wider than the measured one, and in 44 magnetic insulators of 3d metals it missed by 0.7 eV on average.", "The remaining notes are on the crystal's structure and ground state.", "r²SCAN can choose the wrong magnetic order, or give one to a crystal that really has none."], "caution": "Some of these results are doubtful; see the notes after them.", "values": {"refractive_index_at_long_wavelengths": 1.65, "electronic_permittivity": 2.71, "refractive_index_at_589_nm": 1.67, "refractive_index_at_589_nm_by_polarisation": {"across c": 1.61, "along c": 1.77}, "birefringence_at_long_wavelengths": 0.145, "birefringence_at_589_nm": 0.164, "abbe_number": 41, "onset_of_direct_absorption_at_1_per_μm_eV": 3.74, "onset_above_band_gap_eV": 0.39, "onset_of_direct_absorption_at_10_per_μm_eV": 5.65, "direct_absorption_at_589_nm_per_μm": 0, "efficiency_of_an_ideal_solar_cell_0.5_μm_thick_by_direct_absorption_percent": 0.4}, "structure": {"cell": {"a": 6.23, "c": 8.674}, "sites": [["Cs", "4b", 0, 0.5, 0], ["Na", "2a", 0, 0, 0.25], ["Ru", "2a", 0, 0, 0.7398], ["O", "2a", 0, 0, 0.5353], ["F", "2a", 0, 0, 0.9784], ["F", "8c", 0.229, 0.229, 0.7513]], "relaxed_in": "r²SCAN", "starting_structure": "a calculated one from the Open Quantum Materials Database"}, "ground_state": {"method": "r²SCAN", "program": "dft", "energy_above_hull_meV_per_atom": 5, "magnetic_order": "antiferromagnetic"}, "notes_on_the_results": {"notes": ["Every transition is moved up by 1.73 eV, which makes the least direct gap 3.36 eV, as in HSE06. That is also its band gap.", "The transition across r²SCAN's least direct gap is forbidden or nearly so: its Kane energy 2|p|²/m is under 0.01 eV. No transition at that point up to 3.0 eV higher has a mean Kane energy of 1 eV.", "Direct absorption that is under 1 per μm, but can still matter in a thick piece, begins at the least direct gap of 3.36 eV.", "The polarisations' onsets lie close together: their spread, from where one reaches 1 per μm to where all do, is 0.04 eV.", "Up to 10 eV, the mean ε₂, smoothed by 0.1 eV, has 6 peaks, of which the lowest in energy and the most prominent are 0.23 at 3.8 eV, 4.7 at 5.8 eV, 6.1 at 9.0 eV and 3.2 at 9.7 eV.", "The shift exceeds the gap that it corrects, so the strength of the absorption near the edge is uncertain. Where that absorption is strong, the index is uncertain too, even at long wavelengths. In a magnet one shift for all transitions is crude, and those within an ion's own shell, which colour many such crystals, are missing.", "The order of its spins splits polarisations that the given structure makes alike, so the spread of the onsets is unsure, and the birefringence may owe something to that order.", "The remaining notes are on the crystal's structure and ground state.", "Without a U, the gap in r²SCAN of a compound with moments on an open d shell can be several times too narrow.", "The ground state leaves out spin–orbit coupling, which is strong on Ru, and can change or remove the moments, and with them the order and any gap."]}, "run_times": {"this_property": ["HSE06 single point (20 atoms, 32 k-points, spin-polarised): 55 s on 16 vCPUs (Intel Xeon).", "r²SCAN single point with independent-particle optics (20 atoms, 108 k-points, 163 bands, k·p interpolation between the k-points, spin-polarised): 77 s on 16 vCPUs (Intel Xeon).", "r²SCAN single point with independent-particle optics (20 atoms, 108 k-points, 1 k-point for the optics, 41 empty bands, spin-polarised): 46 s on 16 vCPUs (Intel Xeon).", "Together these used 47 vCPU-minutes."]}}